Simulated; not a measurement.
{"formula": "LaScAgGa", "space_group": "F-43m", "property": "Bader charges", "method": {"name": "r²SCAN, with Bader's analysis of the density", "program": "our DFT code", "known_error": "In our tests on over 100 crystals, our DFT code's and VASP's mean charges of an element differed by 0.01 e in the median, and by about 0.3 e at most, in perchlorates, where our DFT code's match a calculation with all the electrons."}, "notes": ["A Bader charge is not an oxidation state: in a salt it's usually smaller, and in an alloy it also counts how the atoms share the space.", "Our own script averages the atoms' charges, and gives any maximum of the density on a bond between two like atoms of a non-metal or metalloid to those atoms.", "Electrons between the atoms, as in an electride, count as an atom's unless the density has a maximum there."], "values": {"mean_charges_e": {"La": 1.3, "Sc": 1.45, "Ag": -1.2, "Ga": -1.54}, "mean_basin_volumes_Å3": {"La": 22.9, "Sc": 14.2, "Ag": 27.9, "Ga": 30.0}}, "structure": {"cell": {"a": 7.241}, "sites": [["La", "4a", 0, 0, 0], ["Sc", "4b", 0.5, 0.5, 0.5], ["Ag", "4c", 0.25, 0.25, 0.25], ["Ga", "4d", 0.75, 0.75, 0.75]], "relaxed_in": "r²SCAN", "starting_structure": "a calculated one from the Alexandria database"}, "ground_state": {"method": "r²SCAN", "program": "our DFT code", "energy_above_hull_meV_per_atom": 97, "magnetic_order": "none"}, "run_times": {"this_property": ["Our DFT code, r²SCAN single point with Bader charges (4 atoms, 13×13×13 k-mesh): 14 s on 4 vCPUs (Intel Xeon)."]}}